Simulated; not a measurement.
{"formula": "CuAlO2", "space_group": "R-3m", "property": "doping limits", "method": {"name": "r²SCAN supercells of the charged native defects, at one k-point, corrected for their size, and set against HSE06's band edges", "program": "VASP 6.6.1, with our DFT code for the band edges and the permittivity, and pydefect 0.10.1 for the correction", "known_error": "Where two crystals' limits differed by 0.75 eV or more, the one with the lower value had reached the higher measured carrier density in 26 of 26 p-type pairs, mostly against three oxides, and 36 of 47 n-type ones, and in wide gaps the limits can be too hopeful by 0.7 eV or more."}, "notes": ["The limits are from vacancies of Cu, Al and O; interstitial Cu, Al and O; the antisites O on Cu, O on Al, Cu on O, Al on O, Al on Cu and Cu on Al. Net charges are in brackets, with any spin. With its electrons paired, each is taken at its usual charges, or, if it has none, at growing charges of both signs, up to one that is too great for it, and beyond 4 only as far as its ions' full charges lead. Unpaired electrons are tried where one of those states has a level for them. A listed state needn't be the defect's stable one anywhere in the gap, and at a high charge may include carriers that the host traps beside it. The supercell has 80 atoms, and its images lie 9.9 Å apart. There, at one mean-value k-point, away from Γ, VASP relaxed 70 defect structures with PBEsol, and then, with r²SCAN, each defect's best at each charge that it held. A relaxation stops, often at its first step in the second functional, once it is predicted to gain under 4 meV more in the first or 8 meV in the second, and that gain is counted. One that runs out of steps may have up to 50 meV left. The size correction (after Kumagai and Oba) uses a static permittivity of 6.7 to 10.2 by axis.", "A limit is the Fermi level at which the first of these native defects costs nothing, and says nothing of whether a dopant dissolves or is shallow.", "Aligned by the mean electrostatic potential, HSE06's valence-band top lies 0.87 eV below r²SCAN's, and its conduction-band bottom 0.35 eV above r²SCAN's, whose gap is 2.26 eV with the supercell's settings. HSE06 can make a gap this wide too narrow, and both limits too hopeful. In our tests the limits were up to 0.7 eV too hopeful in main-group oxides and nitrides, and the gaps fell shortest in salts, while those of titanates and a tantalate were about right. The chemical potentials are bounded by the crystal's competing phases, calculated in our DFT code with r²SCAN at 0 K, and by O₂ at 1000 K and 1 bar, with free energies from CODATA and the NIST-JANAF tables. Any lower form of its own formula is ignored.", "The remaining notes are on the crystal's structure and ground state.", "r²SCAN puts Cu's and Ag's filled d levels too high, so such a compound's gap is typically 0.8 to 1.5 eV too narrow, and can close."], "caution": "Some of these results are doubtful; see the notes after them.", "values": {"host_band_gap_eV": 3.48, "p_type_limit_above_valence_band_eV": -1.52, "n_type_limit_below_conduction_band_eV": 1.3, "growth_for_these_limits": "the best for each doping", "are_only_lower_bounds": true}, "structure": {"cell": {"a": 2.845, "c": 16.943}, "sites": [["Cu", "3a", 0, 0, 0], ["Al", "3b", 0, 0, 0.5], ["O", "6c", 0, 0, 0.1098]], "relaxed_in": "r²SCAN", "starting_structure": "a calculated one from the Materials Project"}, "ground_state": {"method": "r²SCAN", "program": "our DFT code", "energy_above_hull_meV_per_atom": 0, "magnetic_order": "none"}, "notes_on_the_results": {"notes": ["p-type limit: −1.52 eV, counted from the valence-band top into the gap, and so inside the band. Only with the Fermi level there would Al on Cu (2+) cost nothing. This is in the growth that favours p-type doping most, with chemical potentials, counted from the elements at 0 K, of −0.21 eV for Cu, −6.28 eV for Al and −1.33 eV for O, in equilibrium with solid Al₂O₃ from the Materials Project and solid CuO from the Materials Project.", "In that growth, with the Fermi level at the valence-band top, the formation energies, in the order in which the donors would pin it, are 3.03 eV for Al on Cu (2+), 3.16 eV for the O vacancy (2+), 5.10 eV for Cu on O (3+), 5.45 eV for interstitial Al (3+), 2.11 eV for interstitial Cu (+), 5.06 eV for Cu on O (2+, spin 1/2), 6.19 eV for interstitial Al (2+, spin 1/2), 9.42 eV for Al on O (3+), 3.66 eV for the O vacancy (+, spin 1/2), 4.09 eV for Al on Cu (+, spin 1/2), 10.61 eV for Al on O (2+, spin 1/2), 5.54 eV for Cu on O (+) and 12.81 eV for Al on O (+). Where a defect costs more at a greater charge, by these energies it never takes that charge with the Fermi level in the gap. Al on Cu (2+) has 2 O at 1.77 Å, where Cu had 2 O at 1.86 Å.", "n-type limit: 1.30 eV, counted from the conduction-band bottom into the gap. With the Fermi level there, the Cu vacancy (−) costs nothing. This is in the growth that favours n-type doping most, with chemical potentials, counted from the elements at 0 K, of 0.00 eV for Cu, −5.64 eV for Al and −1.76 eV for O, in equilibrium with elemental Cu and solid Al₂O₃ from the Materials Project.", "In that growth, with the Fermi level at the conduction-band bottom, the formation energies, in the order in which the acceptors would pin it, are −1.30 eV for the Cu vacancy (−), −1.15 eV for Cu on Al (−, spin 1/2), −2.90 eV for the Al vacancy (3−), −1.51 eV for Cu on Al (2−), −0.34 eV for the Al vacancy (2−, spin 1/2), −0.43 eV for O on Cu (3−), −0.49 eV for O on Al (4−, spin 1/2), 0.11 eV for O on Al (5−), 0.21 eV for O on Cu (2−, spin 1/2), 0.23 eV for interstitial O (2−), 1.00 eV for O on Al (2−, spin 1/2), 1.63 eV for O on Al (3−), 1.09 eV for interstitial O (−, spin 1/2), 2.03 eV for O on Cu (−), 8.12 eV for Cu on O (3−, spin 1), 7.74 eV for Cu on O (2−, spin 1/2), 13.88 eV for Al on O (3−), 6.58 eV for O on Al (−), 13.49 eV for Al on O (2−, spin 1/2), 7.08 eV for Cu on O (−) and 13.55 eV for Al on O (−, spin 1). Where a defect costs more at a greater charge, by these energies it never takes that charge with the Fermi level in the gap. Around the Cu vacancy (−), its 2 nearest O (at first 1.86 Å away) move about 0.05 Å outwards.", "O on Cu (+), O on Al (+), O on Al (3+), O on Al (2+), Al on O (5+) and Al on O (4+) are left out, since each doesn't hold that charge here, and takes electrons from the valence band or from distant atoms. Whether a defect holds a charge was tested only in PBEsol or r²SCAN, so a state that is left out might be held with the Fermi level between r²SCAN's band edge and HSE06's. The p-type limit lies beyond r²SCAN's own band edge, so such a state could pin the Fermi level sooner. A hole or an electron in a wide orbital that is made of a band's own states is taken to move with that band's edge from r²SCAN to HSE06. The formation energies above include that change, which is 0.87 eV for the Al vacancy (2−, spin 1/2), 3.47 eV for O on Al (−) and 0.35 eV for Cu on O (2−, spin 1/2). Far inside a band, a charge state that wasn't calculated can form first. So may one that the defect doesn't hold at the band's edge. Such a limit can therefore be too hopeful, by up to about 1 eV.", "A separate study of interstitial O found a state at a charge of +1 that isn't counted here. In the same growth it would put the p-type limit at −1.20 eV, so the one that is given may be too hopeful."]}, "run_times": {"this_property": ["Our DFT code, r²SCAN single point (4 atoms, 256 k-points): 4 s on 4 vCPUs (Intel Xeon).", "Our DFT code, HSE06 single point with band energies (4 atoms, 256 k-points, bands at 5 k-points): 23 s on 16 vCPUs (AMD EPYC).", "Our DFT code, r²SCAN single point with band energies (4 atoms, 500 k-points, bands at 4 k-points): 5 s on 4 vCPUs (AMD EPYC).", "Our DFT code, r²SCAN DFPT Γ-point phonons, permittivity and Born charges with their ground state (4 atoms, 400 k-points, further k-points of its own for the field's response): 13 s on 4 vCPUs (AMD EPYC).", "pydefect, finite-size charge corrections, 108 runs: 1 to 3 s each on 4 vCPUs, summing to 3.8 min.", "Its runs, timed or not, include those on the perfect crystal, and any on an element, but not those behind its hull of competing phases."]}}